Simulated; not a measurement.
{"formula": "C8H8N8S2Zn", "space_group": "P-1", "property": "refractive index and optical absorption", "method": {"name": "r²SCAN+rVV10 by independent particles, moved to HSE06's gap, without excitons, local fields, phonons or spin–orbit coupling", "program": "dft", "known_error": "In our tests on three crystals of molecules or rare-gas atoms the refractive index was 6 to 9% too high, partly because their relaxed cells are denser than the measured ones."}, "notes": ["Local fields, which are strong in a molecule or a molecular ion, would lower the index most along its bonds, and can halve the birefringence.", "The onsets rest on HSE06's gap, which is too narrow in such crystals, and leave out excitons, which lower a real edge and so take back much of that error, or reverse it. In our two tests, that gap lay 0.3 and 0.4 eV above the measured edge of absorption.", "Coordinates of k are in the reciprocal axes of the conventional cell.", "The remaining notes are on the crystal's structure and ground state.", "In a crystal of molecules, the gap in r²SCAN+rVV10 was typically 35 to 45% narrower than by G₀W₀ in our tests."], "caution": "The crystal's structure or ground state is in some doubt; see the notes after the results.", "values": {"refractive_index_at_long_wavelengths": 1.78, "electronic_permittivity": 3.15, "refractive_index_at_589_nm": 1.81, "refractive_index_at_589_nm_by_polarisation": {"at 44° from c": 1.71, "at 49° from c": 1.82, "at 41° from a": 1.9}, "birefringence_at_long_wavelengths": 0.164, "birefringence_at_589_nm": 0.186, "abbe_number": 29, "onset_of_direct_absorption_at_1_per_μm_eV": 4.84, "onset_above_band_gap_eV": 0.05, "onset_of_direct_absorption_at_10_per_μm_eV": 5.03, "direct_absorption_at_589_nm_per_μm": 0, "efficiency_of_an_ideal_solar_cell_0.5_μm_thick_by_direct_absorption_percent": 0.0}, "structure": {"cell": {"a": 8.614, "b": 8.776, "c": 8.887, "alpha": 83.86, "beta": 71.33, "gamma": 92.27}, "sites": [["Zn", "2i", 0.1451, 0.2445, 0.0775], ["C", "2i", 0.0295, 0.521, 0.2362], ["C", "2i", 0.1628, 0.9649, 0.3033], ["C", "2i", 0.1939, 0.831, 0.9418], ["C", "2i", 0.2119, 0.7806, 0.517], ["C", "2i", 0.2674, 0.1675, 0.3568], ["C", "2i", 0.3997, 0.2084, 0.7564], ["C", "2i", 0.4276, 0.4237, 0.8374], ["C", "2i", 0.3817, 0.7358, 0.5122], ["N", "2i", 0.06, 0.8364, 0.9343], ["N", "2i", 0.1218, 0.4443, 0.1543], ["N", "2i", 0.1922, 0.1155, 0.2567], ["N", "2i", 0.2179, 0.9297, 0.4257], ["N", "2i", 0.2851, 0.058, 0.4619], ["N", "2i", 0.3395, 0.2846, 0.8813], ["N", "2i", 0.4618, 0.5635, 0.3058], ["N", "2i", 0.5184, 0.2981, 0.6444], ["H", "2i", 0.1012, 0.8824, 0.2555], ["H", "2i", 0.1493, 0.6967, 0.4695], ["H", "2i", 0.1397, 0.787, 0.6415], ["H", "2i", 0.3074, 0.2869, 0.3508], ["H", "2i", 0.3599, 0.0941, 0.7434], ["H", "2i", 0.4054, 0.5159, 0.9113], ["H", "2i", 0.3682, 0.6325, 0.5963], ["H", "2i", 0.4487, 0.8277, 0.5448], ["S", "2i", 0.096, 0.3751, 0.6508], ["S", "2i", 0.3767, 0.8311, 0.9533]], "relaxed_in": "r²SCAN+rVV10", "starting_structure": "a measured one from the Crystallography Open Database"}, "ground_state": {"method": "r²SCAN+rVV10", "program": "dft", "energy_above_hull_meV_per_atom": 228, "magnetic_order": "none"}, "notes_on_the_results": {"notes": ["Every transition is moved up by 0.91 eV, which makes the least direct gap 4.79 eV, as in HSE06. That is also its band gap, to within 0.02 eV.", "The transition across r²SCAN+rVV10's least direct gap, at a point near k = (0.49, 0.14, 0.07), is weak: its Kane energy 2|p|²/m is 0.07 eV, as a mean over polarisations. The first transition at that point whose mean Kane energy is 1 eV or more lies 1.37 eV higher.", "Some polarisation reaches 1 per μm at 4.79 eV, and at 4.95 eV all of them do, a spread of 0.16 eV. The first polarisation lies at 32° from b and the last at 24° from c, 40° apart.", "Up to 12 eV, the mean ε₂, smoothed by 0.1 eV, has peaks of 1.1 at 5.2 eV and 7.3 at 6.8 eV.", "The remaining notes are on the crystal's structure and ground state.", "The crystal's relaxation moved far from the starting structure.", "Its volume ends 7% smaller and its cell's c ends 11% shorter than in the measured structure from which it began. The calculation leaves out thermal and zero-point expansion."]}, "run_times": {"this_property": ["HSE06 single point with band energies (54 atoms, 12 k-points, bands at 8 k-points): 40 s on 32 vCPUs (Intel Xeon).", "r²SCAN+rVV10 single point with independent-particle optics (54 atoms, 36 k-points, 18-point k-mesh for the optics, 248 bands, k·p interpolation between the k-points): 72 s on 16 vCPUs (Intel Xeon).", "r²SCAN+rVV10 single point with independent-particle optics (54 atoms, 36 k-points, 1 k-point for the optics, 86 empty bands): 66 s on 16 vCPUs (Intel Xeon).", "Together these used 58 vCPU-minutes."]}}